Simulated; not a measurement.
{"formula": "Sr5Nb4O15", "space_group": "P-3m1", "property": "elastic stiffness", "method": {"name": "r²SCAN, from the stresses under strains of about 1% with the atoms relaxed, at 0 K", "program": "dft", "known_error": "In our tests of r²SCAN on semiconductors and insulators without moments, the bulk modulus was typically 6% from the measured one (167 crystals), and the shear modulus 4%, mostly too high (57)."}, "notes": ["The constants are the independent ones, in Voigt's notation, with x along a and y in the plane of a and b.", "The first three moduli are a polycrystal's, as Hill's means of Reuss's and Voigt's bounds, and they give the sound speeds and the Debye temperature. The hydrostatic bulk modulus is a single crystal's, in the limit of zero pressure. The minimum conductivity is Cahill's estimate of what vibrations alone would carry in the same solid fully disordered, at high temperature, and isn't the crystal's.", "An elastically stable crystal can still have unstable vibrations.", "The remaining notes are on the crystal's structure and ground state.", "In a wide-gap oxide of Ti, V, Nb, Ta, Mo or W, the gap in r²SCAN is typically 0 to 15% below the measured edge of absorption, by our tests."], "caution": "The crystal's structure or ground state is in some doubt; see the notes after the results.", "values": {"bulk_modulus_GPa": 132, "shear_modulus_GPa": 57.3, "young_modulus_GPa": 150, "poisson_ratio": 0.31, "elastically_stable": true, "elastic_constants_GPa": {"C11": 251, "C12": 89.2, "C13": 78.4, "C33": 204, "C44": 37.3, "C14": 10.1}, "density_g_per_cm3": 5.45, "hydrostatic_bulk_modulus_GPa": 132, "bulk_modulus_bounds_GPa": [132, 133], "shear_modulus_bounds_GPa": [52.7, 61.9], "universal_anisotropy_index": 0.88, "bulk_over_shear_modulus": 2.31, "young_moduli_along_x_y_z_GPa": [201, 201, 168], "linear_compressibilities_along_x_y_z_per_TPa": [2.2, 2.2, 3.21], "longitudinal_sound_speed_km_per_s": 6.19, "transverse_sound_speed_km_per_s": 3.24, "mean_sound_speed_km_per_s": 3.63, "debye_temperature_K": 455, "minimum_lattice_thermal_conductivity_W_per_m_K": 1.3}, "measured": ["Measured on Sr5Nb4O15 (phase not stated): density 5.49 g/cm³ (from XRD lattice parameters)."], "structure": {"cell": {"a": 5.666, "c": 11.502}, "sites": [["Sr", "1a", 0, 0, 0], ["Sr", "2d", "1/3", "2/3", 0.2183], ["Sr", "2d", "1/3", "2/3", 0.5629], ["Nb", "2c", 0, 0, 0.321], ["Nb", "2d", "1/3", "2/3", 0.894], ["O", "3e", 0.5, 0, 0], ["O", "6i", 0.1656, 0.8344, 0.8062], ["O", "6i", 0.169, 0.831, 0.3917]], "relaxed_in": "r²SCAN", "starting_structure": "a guess, made by putting other elements into another crystal's structure, and relaxing or resizing it with learned potentials"}, "ground_state": {"method": "r²SCAN", "program": "dft", "energy_above_hull_meV_per_atom": 15, "magnetic_order": "none"}, "notes_on_the_results": {"notes": ["The remaining notes are on the crystal's structure and ground state.", "The crystal lies 15 meV per atom above another structure of this formula, a measured one (COD 8101224) in space group P-3c1."]}, "run_times": {"this_property": ["r²SCAN relaxation in a fixed cell for the elastic constants, 5 runs (24 atoms, 75 k-points): from 14 s (5 steps) to 23 s (6 steps) on 16 vCPUs (AMD EPYC), summing to 1.7 min."]}}